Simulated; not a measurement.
{"formula": "Zn2GeO4", "space_group": "R-3", "property": "relaxed structure and ground state", "method": {"name": "r²SCAN", "program": "dft", "in_general": "The crystal is relaxed with density functional theory in a plane-wave PAW code, using r²SCAN, a meta-GGA functional, with spin. DFT starts from a learned potential's guess (PET-MAD or PET-OMat) where that lies near the starting structure, and from the starting structure too where the guess goes far. A few collinear magnetic orders are tried wherever a moment survives, and the relaxation keeps the starting symmetry unless such an order lowers it. All this is at 0 K, for perfectly ordered crystals, without zero-point energy, spin–orbit coupling, a Hubbard U or long-range dispersion forces."}, "values": {"volume_Å3_per_atom": 13.28, "density_g_per_cm3": 4.78, "formation_energy_eV_per_atom": -1.745, "cohesive_energy_eV_per_atom": 4.34, "band_gap_eV": 2.73, "least_direct_gap_eV": 2.73, "magnetic_order": "none"}, "structure": {"cell": {"a": 14.249, "c": 9.516}, "sites": [["Zn", "18f", 0.0215, 0.2117, 0.0843], ["Zn", "18f", 0.0243, 0.2152, 0.4172], ["Ge", "18f", 0.0196, 0.2143, 0.7498], ["O", "18f", 0.0027, 0.3279, 0.7485], ["O", "18f", 0.0842, 0.2088, 0.9037], ["O", "18f", 0.0877, 0.2106, 0.5976], ["O", "18f", 0.1015, 0.2142, 0.2501]], "relaxed_in": "r²SCAN", "starting_structure": "a measured one from the Crystallography Open Database", "before_relaxation": {"space_group": "R-3", "cell": {"a": 14.27, "c": 9.581}, "sites": [["Zn", "18f", 0.021, 0.215, 0.083], ["Zn", "18f", 0.021, 0.215, 0.417], ["Ge", "18f", 0.021, 0.215, 0.75], ["O", "18f", 0.001, 0.329, 0.75], ["O", "18f", 0.091, 0.221, 0.904], ["O", "18f", 0.091, 0.222, 0.597], ["O", "18f", 0.109, 0.223, 0.25]]}}, "measured": ["Measured at an unlisted temperature: a = 14.270 Å and c = 9.581 Å (Soviet Physics Crystallography 15, 387, 1970; COD 9014631). The relaxed volume is 1.0% smaller. In the measured cell, the relaxed fractional coordinates put every atom within 0.16 Å of its measured place."], "notes_on_the_results": {"notes": ["Relaxed Zn₂GeO₄: space group R-3, 42 atoms in the primitive cell, 13.28 Å³ per atom, 4.78 g/cm³", "Neighbours: Zn1 and Zn2 have 4 O at 1.94 to 1.98 Å [ZnO₄ tetrahedron, angles 102 to 117°]. Ge has 4 O (2 at 1.75 and 2 at 1.76 Å) [GeO₄ tetrahedron, angles 105 to 112°]. O1, O2, O3 and O4 have 1 Ge at 1.75 to 1.76 Å and 2 Zn at 1.94 to 1.98 Å. The shortest Zn–Ge distance is 3.17 Å and Zn–Zn 3.17 Å.", "DFT ends in this structure both from the starting structure and from a learned potential's guess.", "Formation energy: −1.745 eV per atom, from hcp Zn (space group P6_3/mmc), Ge (space group Fd-3m) and O₂ molecules.", "Magnetism: no moments survive from a start with parallel spins.", "Band gap (r²SCAN): 2.73 eV, direct, at Γ."]}, "run_times": {"this_calculation": ["The learned potential PET-MAD, first guess at the structure, which DFT may not use (42 atoms): 16 s on 4 vCPUs (AMD EPYC).", "r²SCAN single point, 3 runs (42 atoms): from 11 s (3×3×3 k-mesh, spin-polarised) to 14 s (80 k-points) on 16 vCPUs (AMD EPYC), summing to 37 s.", "r²SCAN relaxation, 2 runs (42 atoms, 3×3×3 k-mesh): 10 s (5 steps) and 12 s (4 steps) on 16 vCPUs (AMD EPYC).", "r²SCAN single point with band energies, 2 runs (42 atoms, 3×3×3 k-mesh): 9 s (bands at 3 k-points) and 23 s (bands at 47 k-points) on 16 vCPUs (AMD EPYC).", "Together these used 25 vCPU-minutes."]}}